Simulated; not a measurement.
{"formula": "Li2FeSiO4", "space_group": "Pmn2_1", "property": "electronic permittivity and Born charges", "method": {"name": "HSE06 perturbation theory, with the ions held, on the structure from r²SCAN+U (U = 2.5 eV on Fe), in its magnetic order and averaged over that order's domains", "program": "dft", "known_error": "In our tests of HSE06 on 15 magnetic insulators, beside four in which it gave no value or didn't finish, the electronic permittivity was typically 6% from the measured one, and no crystal's mean error was much over 10%, except in two compounds of Eu, whose values were 20 and 51% too high."}, "notes": ["The indices and the reflectance, at normal incidence, hold well below the gap and above the vibrations, and the polarisability is by Clausius and Mossotti's relation. A single permittivity is a mean over directions, and the single index and the reflectance follow from the mean electronic permittivity. The principal indices are listed lowest first, and the birefringence is their spread.", "Tensors have x along a and y in the plane of a and b, and a Born tensor is that of the atom at its site's listed position, with a row for each direction of the field. An element's sites are numbered in the structure's order.", "The structure's stability wasn't tested in HSE06.", "The remaining notes are on the crystal's structure and ground state.", "In our tests on oxides, the gap in r²SCAN with a U missed measured ones by 0.5 eV on average, and was about as often too wide as too narrow.", "r²SCAN+U can choose the wrong magnetic order, or give one to a crystal that really has none."], "caution": "The crystal's structure or ground state is in some doubt; see the notes after the results.", "structure": {"cell": {"a": 6.282, "b": 5.305, "c": 4.926}, "sites": [["Li", "4b", 0.25, 0.1689, 0], ["Fe", "2a", 0, 0.3211, 0.493], ["Si", "2a", 0, 0.6695, 0.0091], ["O", "2a", 0, 0.3737, 0.9115], ["O", "2a", 0, 0.6795, 0.3406], ["O", "4b", 0.2136, 0.8144, 0.898]], "relaxed_in": "r²SCAN+U (U = 2.5 eV on Fe)", "starting_structure": "a measured one from the Crystallography Open Database"}, "values": {"electronic_permittivity": 2.91, "refractive_index": 1.71, "principal_refractive_indices": [1.68, 1.72, 1.72], "birefringence": 0.04, "reflectance_below_the_gap": 0.068, "electronic_polarisability_Å3_per_formula_unit": 7.63, "electronic_permittivity_tensor": [[2.96, 0, 0], [0, 2.82, 0], [0, 0, 2.96]], "born_charges_e": [{"site": "Li", "mean": 1.05, "tensor": [[0.96, 0, -0.01], [0.02, 1.14, 0.04], [-0.01, -0.07, 1.05]]}, {"site": "Fe", "mean": 2.16, "tensor": [[2.51, 0, 0], [0, 1.76, 0.02], [0, -0.13, 2.2]]}, {"site": "Si", "mean": 3.0, "tensor": [[3.35, 0, 0], [0, 2.63, -0.1], [0, 0.31, 3.01]]}, {"site": "O1", "mean": -1.8, "tensor": [[-1.44, 0, 0], [0, -1.84, -0.3], [0, -0.38, -2.12]]}, {"site": "O2", "mean": -1.79, "tensor": [[-1.43, 0, 0], [0, -1.71, 0.16], [0, 0.05, -2.24]]}, {"site": "O3", "mean": -1.83, "tensor": [[-2.45, -0.15, 0.12], [-0.09, -1.56, 0.16], [0.08, 0.08, -1.47]]}]}, "ground_state": {"method": "r²SCAN+U", "program": "dft", "energy_above_hull_meV_per_atom": 0, "magnetic_order": "antiferromagnetic"}, "notes_on_the_results": {"notes": ["The remaining notes are on the crystal's structure and ground state.", "The lowest calculated mixture of competing phases rests on the fitted energy of Fe, with which that metal's compounds are usually off by 0.1 eV for each of its atoms, and seldom by over 0.3. Alloys and other metal-rich compounds of Fe are left out in r²SCAN+U, and one of them might lower the mixture."]}, "run_times": {"this_property": ["HSE06 single point (32 atoms, 8 k-points, spin-polarised): 4.0 min on 16 vCPUs (Intel Xeon).", "HSE06 DFPT permittivity and Born charges with their ground state (32 atoms, 8 k-points, further k-points of its own for the field's response, spin-polarised): 5.5 min on 16 vCPUs (AMD EPYC).", "Together these used 2.5 vCPU-hours."]}}